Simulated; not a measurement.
{"formula": "K2Ag2SnSe4", "space_group": "P2/c", "property": "band gap", "method": {"name": "HSE06, without phonons or spin–orbit coupling, but for the values that name the coupling", "program": "dft", "known_error": "In our tests on 80 compounds of Cu or Ag, HSE06 missed the measured gap by 0.35 eV on average, and was usually too narrow."}, "notes": ["The change that spin–orbit coupling makes to the gap is from HSE06 made self-consistent with it."], "structure": {"cell": {"a": 7.582, "b": 5.812, "c": 12.249, "beta": 113.65}, "sites": [["K", "2a", 0, 0, 0], ["K", "2e", 0, 0.4759, 0.25], ["Ag", "4g", 0.5019, 0.2495, 0.0298], ["Sn", "2f", 0.5, 0.7489, 0.25], ["Se", "4g", 0.2629, 0.0294, 0.8092], ["Se", "4g", 0.2638, 0.4762, 0.5739]], "relaxed_in": "r²SCAN+rVV10", "starting_structure": "a measured one from the Crystallography Open Database"}, "values": {"band_gap_eV": 1.79, "gap_type": "direct", "valence_top_at": "Γ", "conduction_bottom_at": "Γ", "least_direct_gap_eV": 1.79, "band_gap_with_spin_orbit_eV": 1.74, "least_direct_gap_with_spin_orbit_eV": 1.74}, "measured": ["Measured on K2Ag2SnSe4 (monoclinic): band gap 1.8 eV (single crystal)."], "ground_state": {"method": "r²SCAN+rVV10", "program": "dft", "energy_above_hull_meV_per_atom": 0, "band_gap_eV": 1.24, "band_gap_with_spin_orbit_eV": 1.23, "magnetic_order": "none"}, "run_times": {"this_property": ["HSE06 single point with band energies (18 atoms, 36 k-points, bands at 5 k-points): 46 s on 32 vCPUs (AMD EPYC).", "HSE06 single point (18 atoms, 8 k-points): 16 s on 16 vCPUs (AMD EPYC).", "HSE06+SOC single point (18 atoms, 8 k-points): 57 s on 32 vCPUs (Intel Xeon).", "Together these used 59 vCPU-minutes."]}}